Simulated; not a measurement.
{"formula": "NaSCN·2H2O", "space_group": "C2/c", "property": "Seebeck coefficient against doping and temperature", "of": {"carriers": "electrons"}, "method": {"name": "Boltzmann equation at a constant relaxation time, on r²SCAN's bands with spin–orbit coupling and without rVV10", "program": "The DFT code and BoltzTraP2 26.3.1", "known_error": "In our only tests with gaps over 1 eV in r²SCAN, on three oxides and TiCoSb, whose gaps reach 2.2 eV, it fell short of all 14 measured coefficients, typically by a third."}, "notes": ["BoltzTraP2 interpolated the bands from 89 k-points that symmetry leaves distinct, and misses further points near the edges by about 2 meV.", "Each mass is that of one parabolic band with as many electrons and the same conductivity or Seebeck coefficient.", "The values without an axis are for grains of all orientations side by side. In so low a symmetry the axes are the conductivity's principal ones, which are found anew at each doping and temperature.", "While one sign of carrier conducts, the coefficient depends on how the relaxation time changes with energy, and not on its length. The second set of values has scattering in proportion to the density of states, which in doped crystals missed measurements by more, nearly always falling short, and sometimes had the wrong sign.", "Doping only moves the Fermi level in the static crystal's bands, which is crude at 10²¹ per cm³. Phonon drag and polarons are left out, and whether the crystal can be so doped or so heated isn't calculated.", "The remaining notes are on the crystal's structure and ground state.", "The gap in r²SCAN+rVV10 is typically 20 to 30% too narrow, by our tests."], "values": {"net_doping_per_cm3": [1e+18, 1e+19, 1e+20, 1e+21], "seebeck_coefficient_microvolt_per_K": {"300 K": [-450, -257, -112, -73], "600 K": [-602, -406, -231, -108], "900 K": [-692, -494, -303, -136]}, "seebeck_coefficient_with_scattering_by_density_of_states_microvolt_per_K": {"300 K": [-389, -199, -38, 62], "600 K": [-500, -303, -118, 33], "900 K": [-580, -382, -188, -15]}, "seebeck_coefficient_by_axis_microvolt_per_K": {"best conducting": {"300 K": [-449, -256, -121, -94], "600 K": [-637, -442, -268, -128], "900 K": [-720, -522, -329, -149]}, "second": {"300 K": [-460, -268, -113, -44], "600 K": [-580, -384, -202, -84], "900 K": [-667, -470, -279, -125]}, "third": {"300 K": [-439, -246, -94, -29], "600 K": [-567, -370, -191, -64], "900 K": [-652, -454, -262, -100]}}, "conductivity_over_relaxation_time_1e18_per_ohm_m_s": {"300 K": [0.04, 0.39, 3.4, 15], "600 K": [0.024, 0.24, 2.1, 12], "900 K": [0.014, 0.14, 1.3, 9.4]}, "conductivity_over_relaxation_time_by_axis_1e18_per_ohm_m_s": {"best conducting": {"300 K": [0.049, 0.48, 4.3, 28], "600 K": [0.032, 0.32, 3.0, 22], "900 K": [0.022, 0.22, 2.1, 17]}, "second": {"300 K": [0.039, 0.39, 3.5, 11], "600 K": [0.025, 0.24, 2.0, 8.7], "900 K": [0.013, 0.13, 1.2, 7.0]}, "third": {"300 K": [0.032, 0.31, 2.4, 6.9], "600 K": [0.016, 0.16, 1.3, 5.2], "900 K": [0.0079, 0.079, 0.71, 4.0]}}, "fermi_level_above_the_conduction_band_bottom_eV": {"300 K": [-0.07, 0.0, 0.09, 0.21], "600 K": [-0.22, -0.1, 0.03, 0.18], "900 K": [-0.42, -0.25, -0.06, 0.14]}, "conductivity_mass_in_electron_masses": {"300 K": [0.71, 0.72, 0.83, 1.8], "600 K": [1.2, 1.2, 1.3, 2.3], "900 K": [2.0, 2.0, 2.1, 3.0]}, "seebeck_mass_in_electron_masses": {"300 K": [0.71, 0.72, 0.89, 2.5], "600 K": [1.2, 1.2, 1.3, 2.0], "900 K": [1.5, 1.6, 1.6, 1.8]}, "highest_power_factor_over_relaxation_time_1e10_W_per_m_K2_s": {"300 K": 8.4, "600 K": 15, "900 K": 19}, "doping_at_that_power_factor_per_cm3": {"300 K": 8e+20, "600 K": 6e+20, "900 K": 6e+20}, "seebeck_coefficient_at_that_power_factor_microvolt_per_K": {"300 K": -81, "600 K": -137, "900 K": -173}, "with_a_coefficient_of_at_least_100_microvolt_per_K": {"highest_power_factor_over_relaxation_time_1e10_W_per_m_K2_s": {"300 K": 5.0}, "doping_at_that_power_factor_per_cm3": {"300 K": 2e+20}, "seebeck_coefficient_at_that_power_factor_microvolt_per_K": {"300 K": -100}}, "gap_of_these_bands_eV": 4.6}, "structure": {"cell": {"a": 11.972, "b": 13.67, "c": 6.222, "beta": 110.73}, "sites": [["Na", "4e", 0, 0.0661, 0.25], ["Na", "4e", 0, 0.8033, 0.25], ["C", "8f", 0.2252, 0.0727, 0.7051], ["O", "8f", 0.1154, 0.1875, 0.1507], ["O", "8f", 0.1361, 0.3303, 0.7426], ["N", "8f", 0.1224, 0.0657, 0.6701], ["H", "8f", 0.1164, 0.255, 0.2019], ["H", "8f", 0.1238, 0.3776, 0.8492], ["H", "8f", 0.1243, 0.3676, 0.6026], ["H", "8f", 0.1996, 0.1756, 0.1743], ["S", "8f", 0.1312, 0.4204, 0.2418]], "relaxed_in": "r²SCAN+rVV10", "starting_structure": "a measured one from the Crystallography Open Database"}, "ground_state": {"method": "r²SCAN+rVV10", "program": "dft", "energy_above_hull_meV_per_atom": 89, "magnetic_order": "none"}, "notes_on_the_results": {"notes": ["The bands have a gap of 4.60 eV, against a gap of 4.60 eV without spin–orbit coupling.", "Within 0.3 eV of their bottom, the conduction bands have minima at Γ (one valley), at a point near k = (0.94, 0.02, −0.33) (2 valleys, 0.16 eV higher) and at the zone-boundary point k = (1, 0, −0.5) (one valley, 0.20 eV higher). Here k is in the reciprocal axes of the conventional cell. Valleys with a barrier of under 15 meV between them count as one.", "The highest power factor is sought among the dopings of 10¹⁷ to 10²¹ per cm³ that give the coefficient the carriers' own sign, and leave the Fermi level within 0.5 eV of the gap. At 300 K its coefficient is under 100 μV/K in size, so the carriers' own conduction of heat would leave a poor thermoelectric."]}, "run_times": {"this_property": ["r²SCAN single point (40 atoms, 24 k-points): 14 s on 4 vCPUs (AMD EPYC).", "r²SCAN single point (40 atoms, 90 k-points): 12 s on 16 vCPUs (AMD EPYC).", "r²SCAN single point with band energies, 2 runs (40 atoms, 24 k-points): 8 s (bands at 27 k-points) and 16 s (bands at 71 k-points) on 16 vCPUs (AMD EPYC).", "r²SCAN+SOC single point with band energies, 3 runs (40 atoms, 24 k-points): from 22 s (bands at 5 k-points) to 2.6 min (bands at 88 k-points) on 16 vCPUs (Intel Xeon), summing to 3.8 min.", "BoltzTraP2, band interpolation and Boltzmann transport (40 atoms, 15 bands, 89 irreducible k-points): 4 s on 4 vCPUs (Intel Xeon).", "BoltzTraP2, band interpolation and search for valleys (40 atoms, 15 bands, 89 irreducible k-points): 2 s on 4 vCPUs (Intel Xeon).", "Together these used 71 vCPU-minutes."]}}